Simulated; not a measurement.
{"formula": "Sc3CI5", "space_group": "P-1", "property": "relaxed structure and formation energy", "method": {"name": "r²SCAN+rVV10", "program": "our DFT code"}, "notes": ["A learned potential took the relaxation's first steps, and DFT finished it. No distortion of lower symmetry was looked for, except any that an order of spins or orbitals brings, so the crystal may be unstable against one.", "The values with spin–orbit coupling rest on a further run, with no atom moved. All the others leave it out. In our tests on six compounds, our DFT code and VASP differed by 0.01 eV per atom on average in the coupling's effect on the formation energy.", "The hull is built from a list of measured and predicted phases of these elements, in the same method. Most of those were relaxed by a learned potential and then loosely by DFT, which in a few left the potential's cell as it was.", "In our tests the cohesive energies of 22 transition metals missed by 0.4 eV per atom on average, and a compound carries its elements' errors in proportion.", "A label such as Sc1 counts that element's sites, in the structure's order.", "The formation energy is relative to hcp Sc (ferromagnetic in r²SCAN+rVV10, unlike the real metal; the moments lower that metal by about 40 meV per Sc atom), graphite and solid I₂.", "Our list of phases has no other structure of this formula, so none was compared."], "caution": "Some of these results are doubtful; see the notes after them.", "values": {"formation_energy_eV_per_atom": -1.306, "energy_above_hull_meV_per_atom": 0, "cohesive_energy_eV_per_atom": 4.37, "band_gap_eV": 0.58, "gap_is_direct": false, "least_direct_gap_eV": 0.65, "density_g_per_cm3": 4.8, "volume_Å3_per_atom": 30.04, "magnetic_order": "none", "formation_energy_with_spin_orbit_eV_per_atom": -1.291, "band_gap_with_spin_orbit_eV": 0.58, "least_direct_gap_with_spin_orbit_eV": 0.65, "dimensions_of_bonding": 3, "is_polar": false, "nearest_neighbours_Å": {"C–C": 1.41, "Sc–C": 2.05, "Sc–I": 2.84}, "neighbours": {"Sc1 and Sc2": "2 C at 2.31 to 2.33 Å (35° apart), 5 I (4 at 2.86 to 3.14 and 1 at 3.49 to 3.59 Å) and 3 Sc at 3.11 to 3.46 Å", "Sc3": "1 C at 2.05 Å and 5 I at 2.84 to 3.11 Å [ScCI₅ octahedron, uneven bonds, angles 83 to 95°]", "C": "1 C at 1.41 Å and 5 Sc (1 at 2.05, 2 at 2.31 and 2 at 2.33 Å)", "I1 and I3": "3 Sc (2 at 2.86 to 2.94 and 1 at 3.49 to 3.59 Å, the nearest two 66 to 73° apart)", "I2": "3 Sc (1 at 2.90, 1 at 2.91 and 1 at 3.11 Å)", "I4": "2 Sc at 2.84 and 2.91 Å (73° apart)", "I5": "4 Sc at 2.99 to 3.14 Å"}, "lowest_mixture_of_other_formulas": [{"formula": "Sc6C2I11", "space_group": "P-1", "share_of_atoms": 0.792, "formation_energy_eV_per_atom": -1.313, "structure_is_from": "the Materials Project"}, {"formula": "Sc6C2I7", "space_group": "C2/m", "share_of_atoms": 0.208, "formation_energy_eV_per_atom": -1.203, "structure_is_by_analogy": true}], "energy_above_that_mixture_meV_per_atom": -16}, "structure": {"cell": {"a": 7.23, "b": 9.113, "c": 9.074, "alpha": 107.16, "beta": 104.65, "gamma": 96.67}, "sites": [["Sc", "2i", 0.0237, 0.4278, 0.2518], ["Sc", "2i", 0.0965, 0.2871, 0.5337], ["Sc", "2i", 0.3754, 0.676, 0.6327], ["C", "2i", 0.0974, 0.5423, 0.531], ["I", "2i", 0.087, 0.3219, 0.8569], ["I", "2i", 0.1888, 0.1505, 0.2348], ["I", "2i", 0.2627, 0.957, 0.5878], ["I", "2i", 0.3523, 0.7729, 0.9535], ["I", "2i", 0.455, 0.5944, 0.3125]], "relaxed_in": "r²SCAN+rVV10", "before_relaxation": {"source": "a guess, made by putting other elements into another crystal's structure, and relaxing or resizing it with learned potentials", "space_group": "P-1", "cell": {"a": 7.214, "b": 9.276, "c": 9.291, "alpha": 106.93, "beta": 104.32, "gamma": 96.38}, "sites": [["Sc", "2i", 0.023, 0.4304, 0.2584], ["Sc", "2i", 0.0931, 0.2885, 0.5308], ["Sc", "2i", 0.3752, 0.6728, 0.6313], ["C", "2i", 0.0971, 0.5409, 0.5305], ["I", "2i", 0.0829, 0.3209, 0.8464], ["I", "2i", 0.1931, 0.1576, 0.2395], ["I", "2i", 0.2617, 0.9513, 0.5887], ["I", "2i", 0.3484, 0.7638, 0.9455], ["I", "2i", 0.4564, 0.5958, 0.318]]}}, "notes_on_the_results": {"notes": ["With a gap as narrow as this crystal's, r²SCAN+rVV10 can put the wrong valley lowest, as it does in Ge.", "Through its 2 C and 5 I, Sc1 shares faces with 2 Sc, edges with 5 Sc, and corners with 2 Sc. Through its 2 C and 5 I, Sc2 shares faces with 2 Sc, edges with 5 Sc, and corners with 3 Sc. Through its 1 C and 5 I, Sc3 shares edges with 7 Sc, and a corner with 1 Sc (Sc–I–Sc 176°).", "The strongest bonds, judged by their lengths, form a three-dimensional network, which would be layers without the Sc–I bonds of 3.59 Å or more.", "The relaxed crystal is itself among the listed phases, one built by analogy with a form of Ce₃CI₅.", "No moments survive from a start with parallel spins.", "The band gap is indirect, from the zone-boundary point k = (0.5, 0, −0.5) to a point near k = (−0.57, 0.22, 0.12). At their nearest, the two edges' k-points lie 0.30 Å⁻¹ apart. The least direct gap lies at a point near k = (−0.58, 0.08, 0.3). Here k is in the reciprocal axes of the conventional cell.", "At its size, the gap in r²SCAN+rVV10 is typically 20 to 40% too narrow, by our tests, and can be under half the real one."], "on_the_method": {"known_error": "On compounds with a large volume per atom in our tests, it missed measured formation enthalpies by 0.06 eV per atom and volumes by 1.7% on average. Its competing phases and elements may have used any of our builds. Put on one zero, their energies agreed within 0.13 meV per atom in nine of ten, but about one magnetic run in fifty ended in another state."}}, "run_times": {"relaxation_and_ground_state": ["The learned potential PET-MAD, first guess at the structure, which DFT may not use (18 atoms): 10 s on 4 vCPUs (AMD EPYC).", "Our DFT code, r²SCAN+rVV10 single point, 3 runs (18 atoms): from 9 s (36 k-points) to 29 s (96 k-points) on 16 vCPUs (Intel Xeon), summing to 54 s.", "Our DFT code, r²SCAN+rVV10 relaxation, 2 runs (18 atoms): 16 s (80 k-points, 2 steps) and 21 s (36 k-points, 7 steps) on 16 vCPUs (AMD EPYC).", "Our DFT code, r²SCAN+rVV10 single point with band energies, 3 runs (18 atoms, 48 k-points): from 14 s (bands at 15 k-points) to 55 s (bands at 156 k-points) on 16 vCPUs (Intel Xeon), summing to 1.9 min.", "Our DFT code, r²SCAN+rVV10+SOC single point with band energies (18 atoms, 36 k-points, bands at 16 k-points): 68 s on 16 vCPUs (Intel Xeon).", "Together these used 73 vCPU-minutes."]}}